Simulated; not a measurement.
{"formula": "CdAl4As4S", "space_group": "R3m", "property": "infrared spectrum", "method": {"name": "r²SCAN, from the harmonic vibrations at Γ and the Born charges", "program": "dft", "known_error": "In our tests of r²SCAN on 200 measured infrared and Raman lines of 41 crystals, half of the frequencies were within 1.6% and nine in ten within 7%, soft ones worst, but no intensity was compared with a measurement."}, "notes": ["By symmetry, the optical modes are 9A1 + 9E, seen in both Raman and infrared spectra.", "The lines are at their harmonic, transverse frequencies. Stability away from Γ wasn't calculated. Only some are described one by one, mostly the strongest. Intensities are areas, averaged over directions and for a mole of the formula as it's written. A relative one has the largest as 100. Brackets give the direction of the field that is absorbed. Only the main shares of the kinetic energy are given. A line with no motion named may still stretch bonds.", "The remaining notes are on the crystal's structure and ground state.", "The gap in r²SCAN is typically 20 to 30% too narrow, by our tests."], "values": {"infrared_active_lines": 18, "strongest_line_cm-1": 357, "its_intensity_km_per_mol": 1964, "total_intensity_km_per_mol": 3593, "highest_polar_longitudinal_frequency_cm-1": 473, "lines": [{"frequency_cm-1": 42, "symmetry": "E (⊥ c)", "relative_intensity": 0, "raman_active": true, "kinetic_energy": "Cd 49%, As 31%"}, {"frequency_cm-1": 224, "symmetry": "E (⊥ c)", "relative_intensity": 13, "raman_active": true, "kinetic_energy": "S 84%, Cd 15%"}, {"frequency_cm-1": 251, "symmetry": "A1 (∥ c)", "relative_intensity": 4, "raman_active": true, "kinetic_energy": "S 42%, As 26%, Al 24%"}, {"frequency_cm-1": 357, "symmetry": "E (⊥ c)", "relative_intensity": 100, "raman_active": true, "kinetic_energy": "Al 74%, As 26%"}, {"frequency_cm-1": 359, "symmetry": "A1 (∥ c)", "relative_intensity": 33, "raman_active": true, "kinetic_energy": "Al 81%, As 19%"}, {"frequency_cm-1": 370, "symmetry": "A1 (∥ c)", "relative_intensity": 8, "raman_active": true, "kinetic_energy": "Al 87%"}, {"frequency_cm-1": 456, "symmetry": "A1 (∥ c)", "relative_intensity": 21, "raman_active": true, "kinetic_energy": "Al 61%, S 37%", "motion": "stretches Al–S"}], "all_absorbing_lines_cm-1": [42, 52, 67, 77, 106, 124, 188, 218, 224, 251, 347, 349, 353, 357, 359, 370, 378, 456], "their_relative_intensities": [0, 0, 0, 0, 0, 0, 1, 1, 13, 4, 0, 0, 1, 100, 33, 8, 1, 21]}, "structure": {"cell": {"a": 4.029, "c": 49.658}, "sites": [["Cd", "3a", 0, 0, 0], ["Al", "3a", 0, 0, 0.1995], ["Al", "3a", 0, 0, 0.4012], ["Al", "3a", 0, 0, 0.5988], ["Al", "3a", 0, 0, 0.8002], ["As", "3a", 0, 0, 0.1498], ["As", "3a", 0, 0, 0.549], ["As", "3a", 0, 0, 0.7505], ["As", "3a", 0, 0, 0.948], ["S", "3a", 0, 0, 0.3555]], "relaxed_in": "r²SCAN", "starting_structure": "a calculated one, made by putting other elements into a structure from the Materials Project or the Crystallography Open Database and relaxing it with the learned potential PET-OMat"}, "ground_state": {"method": "r²SCAN", "program": "dft", "energy_above_hull_meV_per_atom": 0, "magnetic_order": "none"}, "notes_on_the_results": {"notes": ["The Born charges, as means over directions and each element's atoms, are 2.14 for Cd, 2.21 for Al, −2.11 for As and −2.55 for S."]}, "run_times": {"this_property": ["r²SCAN DFPT Γ-point phonons, permittivity and Born charges with their ground state (10 atoms, 100 k-points, 240-point k-mesh for the field's response in a reduced basis): 8.0 min on 16 vCPUs (AMD EPYC)."]}}